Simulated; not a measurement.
{"material": "amorphous Zr₀.₇Sr₀.₃O₁.₂₄N₀.₃₁ on GaN", "family": "amorphous insulators on GaN and silicon carbide", "design": {"channel": "GaN", "host": "Zr", "guest": "Sr", "share": 0.3, "nitrogen": 0.2}, "what": "one periodic stack of amorphous Zr₀.₇Sr₀.₃O₁.₂₄N₀.₃₁ and GaN(0001), with two interfaces", "formula": "Ga120Sr12Zr28H18N134O56", "method": "Quenched from the melt with the learned potential PET-MAD, and partly relaxed in r²SCAN with the channel's inner planes held. The barriers use this stack's line-up, HSE06 edges for the channel, and dielectric-dependent PBE0 edges for the vibrating glass. The channel is two mirrored halves, whose backs are capped with hydrogen and face each other across a gap.", "check_against_measurements": {"summary": "Barriers for holes were compared with 18 photoemission values from three groups, mostly of simple oxides on GaN. A change of insulator within one group's values was 0.63 eV off, against 1.03 eV for predicting no change, but among the metal oxides alone it was hardly better than predicting no change. Barriers for electrons failed the same check (1.6 eV off, no better than no change), and oxynitrides, the interface's own dipole and the other properties are unchecked.", "properties": {"barrier for holes": {"bar": "missed, with an error in a change of 0.63 eV, where 0.5 was allowed and predicting no change gives 1.03", "least_change_taken_as_resolved": "0.65 eV"}}, "failed": {"barrier for electrons": "an error in a change of 1.63 eV, against a bar of 0.50 and 1.60 for predicting no change"}}, "caveats": ["The hybrid's gaps of these glasses can miss those of real films by about 2 eV either way. Silica's is 9.9 eV against a measured 8.9 (Afanas'ev and Stesmans, 2000), and MgO's barriers on GaN are 2.3 eV for holes and 0.1 for electrons, against a measured 1.2 and 2.8 (Supardan and colleagues, 2019)."], "caution": "Some of these results are doubtful; see the notes after them.", "against_photoemission": "This very pair wasn't compared. In the check's ZrO₂ on GaN, the insulator's conduction edge over the channel's valence edge is 0.32 eV below one group's measured value, and the barrier for holes is 0.75 eV above one group's measured value. Nitrogen moves the valence edge, and this design may miss by another amount.", "quench_ps": 13.8, "barriers_ev": {"electrons": 1.313, "holes": -0.019}, "r2scan_gap_at_one_k_point_ev": 1.643, "largest_force_left_ev_angstrom": 0.27, "structure_from_learned_potential": {"lattice_angstrom": [[9.567, 5.524, 0.0], [-9.567, 5.524, 0.0], [0.0, 0.0, 46.476]], "sites_fractional": [["Ga", 0.0035, 0.5085, 0.6023], ["Ga", 0.1713, 0.8387, 0.6049], ["Ga", 0.0053, 0.0031, 0.603], ["Ga", 0.1753, 0.3365, 0.6001], ["Ga", 0.3388, 0.6719, 0.6046], ["Ga", 0.3357, 0.1708, 0.6038], ["Ga", 0.5014, 0.5037, 0.6052], ["Ga", 0.669, 0.8388, 0.6034], ["Ga", 0.5095, 0.0065, 0.6059], ["Ga", 0.6708, 0.3375, 0.6039], ["Ga", 0.8372, 0.6706, 0.6038], ["Ga", 0.8331, 0.1658, 0.6016], ["N", 0.1724, 0.6728, 0.5905], ["N", 0.339, 0.0042, 0.5914], ["N", 0.17, 0.167, 0.5889], ["N", 0.3393, 0.5062, 0.5894], ["N", 0.5041, 0.8393, 0.5901], ["N", 0.5008, 0.3376, 0.5903], ["N", 0.6685, 0.67, 0.591], ["N", 0.8375, 0.0008, 0.5894], ["N", 0.6714, 0.1726, 0.589], ["N", 0.8367, 0.5051, 0.5896], ["N", 0.0038, 0.8355, 0.5899], ["N", 0.0041, 0.3383, 0.5907], ["Ga", 0.1681, 0.6681, 0.5481], ["Ga", 0.3345, 0.0004, 0.5487], ["Ga", 0.1673, 0.1658, 0.5471], ["Ga", 0.3354, 0.5019, 0.5476], ["Ga", 0.5005, 0.8346, 0.5481], ["Ga", 0.4999, 0.334, 0.5482], ["Ga", 0.6666, 0.6668, 0.5483], ["Ga", 0.8337, 0.9995, 0.5474], ["Ga", 0.6664, 0.1671, 0.5476], ["Ga", 0.8332, 0.5004, 0.5476], ["Ga", 0.0006, 0.8332, 0.5479], ["Ga", 0.0001, 0.334, 0.5477], ["N", 0.0, 0.5, 0.534], ["N", 0.1667, 0.8333, 0.534], ["N", 0.0, 0.0, 0.534], ["N", 0.1667, 0.3333, 0.534], ["N", 0.3333, 0.6667, 0.534], ["N", 0.3333, 0.1667, 0.534], ["N", 0.5, 0.5, 0.534], ["N", 0.6667, 0.8333, 0.534], ["N", 0.5, 0.0, 0.534], ["N", 0.6667, 0.3333, 0.534], ["N", 0.8333, 0.6667, 0.534], ["N", 0.8333, 0.1667, 0.534], ["Ga", 0.0, 0.5, 0.4919], ["Ga", 0.1667, 0.8333, 0.4919], ["Ga", 0.0, 0.0, 0.4919], ["Ga", 0.1667, 0.3333, 0.4919], ["Ga", 0.3333, 0.6667, 0.4919], ["Ga", 0.3333, 0.1667, 0.4919], ["Ga", 0.5, 0.5, 0.4919], ["Ga", 0.6667, 0.8333, 0.4919], ["Ga", 0.5, 0.0, 0.4919], ["Ga", 0.6667, 0.3333, 0.4919], ["Ga", 0.8333, 0.6667, 0.4919], ["Ga", 0.8333, 0.1667, 0.4919], ["N", 0.1667, 0.6667, 0.4782], ["N", 0.3333, 1.0, 0.4782], ["N", 0.1667, 0.1667, 0.4782], ["N", 0.3333, 0.5, 0.4782], ["N", 0.5, 0.8333, 0.4782], ["N", 0.5, 0.3333, 0.4782], ["N", 0.6667, 0.6667, 0.4782], ["N", 0.8333, 1.0, 0.4782], ["N", 0.6667, 0.1667, 0.4782], ["N", 0.8333, 0.5, 0.4782], ["N", 0.0, 0.8333, 0.4782], ["N", 1.0, 0.3333, 0.4782], ["Ga", 0.1667, 0.6667, 0.4361], ["Ga", 0.3333, 1.0, 0.4361], ["Ga", 0.1667, 0.1667, 0.4361], ["Ga", 0.3333, 0.5, 0.4361], ["Ga", 0.5, 0.8333, 0.4361], ["Ga", 0.5, 0.3333, 0.4361], ["Ga", 0.6667, 0.6667, 0.4361], ["Ga", 0.8333, 1.0, 0.4361], ["Ga", 0.6667, 0.1667, 0.4361], ["Ga", 0.8333, 0.5, 0.4361], ["Ga", 0.0, 0.8333, 0.4361], ["Ga", 1.0, 0.3333, 0.4361], ["N", 0.0, 0.5, 0.4223], ["N", 0.1667, 0.8333, 0.4223], ["N", 0.0, 0.0, 0.4223], ["N", 0.1667, 0.3333, 0.4223], ["N", 0.3333, 0.6667, 0.4223], ["N", 0.3333, 0.1667, 0.4223], ["N", 0.5, 0.5, 0.4223], ["N", 0.6667, 0.8333, 0.4223], ["N", 0.5, 0.0, 0.4223], ["N", 0.6667, 0.3333, 0.4223], ["N", 0.8333, 0.6667, 0.4223], ["N", 0.8333, 0.1667, 0.4223], ["Ga", 0.0, 0.5, 0.3802], ["Ga", 0.1667, 0.8333, 0.3802], ["Ga", 0.0, 0.0, 0.3802], ["Ga", 0.1667, 0.3333, 0.3802], ["Ga", 0.3333, 0.6667, 0.3802], ["Ga", 0.3333, 0.1667, 0.3802], ["Ga", 0.5, 0.5, 0.3802], ["Ga", 0.6667, 0.8333, 0.3802], ["Ga", 0.5, 0.0, 0.3802], ["Ga", 0.6667, 0.3333, 0.3802], ["Ga", 0.8333, 0.6667, 0.3802], ["Ga", 0.8333, 0.1667, 0.3802], ["N", 0.1667, 0.6667, 0.3664], ["N", 0.3333, 1.0, 0.3664], ["N", 0.1667, 0.1667, 0.3664], ["N", 0.3333, 0.5, 0.3664], ["N", 0.5, 0.8333, 0.3664], ["N", 0.5, 0.3333, 0.3664], ["N", 0.6667, 0.6667, 0.3664], ["N", 0.8333, 1.0, 0.3664], ["N", 0.6667, 0.1667, 0.3664], ["N", 0.8333, 0.5, 0.3664], ["N", 0.0, 0.8333, 0.3664], ["N", 1.0, 0.3333, 0.3664], ["H", 0.3333, 1.0, 0.3445], ["H", 0.1667, 0.1667, 0.3445], ["H", 0.3333, 0.5, 0.3445], ["H", 0.5, 0.8333, 0.3445], ["H", 0.6667, 0.6667, 0.3445], ["H", 0.6667, 0.1667, 0.3445], ["H", 0.8333, 0.5, 0.3445], ["H", 0.0, 0.8333, 0.3445], ["H", 1.0, 0.3333, 0.3445], ["Ga", 0.9961, 0.4964, 0.9989], ["Ga", 0.1709, 0.835, 0.9969], ["Ga", 0.9956, 0.994, 0.9962], ["Ga", 0.1608, 0.3265, 0.001], ["Ga", 0.3279, 0.6642, 0.0121], ["Ga", 0.3318, 0.1718, 0.9994], ["Ga", 0.4966, 0.5084, 0.0033], ["Ga", 0.6664, 0.8367, 0.9996], ["Ga", 0.5002, 0.001, 0.0023], ["Ga", 0.6616, 0.3389, 0.9989], ["Ga", 0.837, 0.6702, 0.9944], ["Ga", 0.8336, 0.1677, 0.0013], ["N", 0.1607, 0.6656, 0.014], ["N", 0.3333, 0.0036, 0.0134], ["N", 0.1615, 0.1611, 0.0135], ["N", 0.3241, 0.4947, 0.0163], ["N", 0.4984, 0.832, 0.0151], ["N", 0.4964, 0.3383, 0.0142], ["N", 0.6706, 0.6714, 0.0128], ["N", 0.8332, 0.9996, 0.0136], ["N", 0.6655, 0.1721, 0.0135], ["N", 0.832, 0.5026, 0.0119], ["N", 0.0027, 0.8321, 0.012], ["N", 0.9996, 0.3344, 0.0145], ["Ga", 0.1617, 0.6669, 0.0569], ["Ga", 0.3321, 0.0003, 0.0555], ["Ga", 0.1653, 0.1644, 0.0554], ["Ga", 0.332, 0.4961, 0.0582], ["Ga", 0.5035, 0.8361, 0.0576], ["Ga", 0.4996, 0.3328, 0.0561], ["Ga", 0.6696, 0.6683, 0.0553], ["Ga", 0.8349, 0.0002, 0.0555], ["Ga", 0.6675, 0.1688, 0.0558], ["Ga", 0.8327, 0.5012, 0.0546], ["Ga", 0.9998, 0.8332, 0.0542], ["Ga", 0.0002, 0.3339, 0.0561], ["N", 0.0, 0.5, 0.0697], ["N", 0.1667, 0.8333, 0.0697], ["N", 0.0, 0.0, 0.0697], ["N", 0.1667, 0.3333, 0.0697], ["N", 0.3333, 0.6667, 0.0697], ["N", 0.3333, 0.1667, 0.0697], ["N", 0.5, 0.5, 0.0697], ["N", 0.6667, 0.8333, 0.0697], ["N", 0.5, 0.0, 0.0697], ["N", 0.6667, 0.3333, 0.0697], ["N", 0.8333, 0.6667, 0.0697], ["N", 0.8333, 0.1667, 0.0697], ["Ga", 0.0, 0.5, 0.1118], ["Ga", 0.1667, 0.8333, 0.1118], ["Ga", 0.0, 0.0, 0.1118], ["Ga", 0.1667, 0.3333, 0.1118], ["Ga", 0.3333, 0.6667, 0.1118], ["Ga", 0.3333, 0.1667, 0.1118], ["Ga", 0.5, 0.5, 0.1118], ["Ga", 0.6667, 0.8333, 0.1118], ["Ga", 0.5, 0.0, 0.1118], ["Ga", 0.6667, 0.3333, 0.1118], ["Ga", 0.8333, 0.6667, 0.1118], ["Ga", 0.8333, 0.1667, 0.1118], ["N", 0.1667, 0.6667, 0.1255], ["N", 0.3333, 1.0, 0.1255], ["N", 0.1667, 0.1667, 0.1255], ["N", 0.3333, 0.5, 0.1255], ["N", 0.5, 0.8333, 0.1255], ["N", 0.5, 0.3333, 0.1255], ["N", 0.6667, 0.6667, 0.1255], ["N", 0.8333, 1.0, 0.1255], ["N", 0.6667, 0.1667, 0.1255], ["N", 0.8333, 0.5, 0.1255], ["N", 0.0, 0.8333, 0.1255], ["N", 1.0, 0.3333, 0.1255], ["Ga", 0.1667, 0.6667, 0.1676], ["Ga", 0.3333, 1.0, 0.1676], ["Ga", 0.1667, 0.1667, 0.1676], ["Ga", 0.3333, 0.5, 0.1676], ["Ga", 0.5, 0.8333, 0.1676], ["Ga", 0.5, 0.3333, 0.1676], ["Ga", 0.6667, 0.6667, 0.1676], ["Ga", 0.8333, 1.0, 0.1676], ["Ga", 0.6667, 0.1667, 0.1676], ["Ga", 0.8333, 0.5, 0.1676], ["Ga", 0.0, 0.8333, 0.1676], ["Ga", 1.0, 0.3333, 0.1676], ["N", 0.0, 0.5, 0.1814], ["N", 0.1667, 0.8333, 0.1814], ["N", 0.0, 0.0, 0.1814], ["N", 0.1667, 0.3333, 0.1814], ["N", 0.3333, 0.6667, 0.1814], ["N", 0.3333, 0.1667, 0.1814], ["N", 0.5, 0.5, 0.1814], ["N", 0.6667, 0.8333, 0.1814], ["N", 0.5, 0.0, 0.1814], ["N", 0.6667, 0.3333, 0.1814], ["N", 0.8333, 0.6667, 0.1814], ["N", 0.8333, 0.1667, 0.1814], ["Ga", 0.0, 0.5, 0.2235], ["Ga", 0.1667, 0.8333, 0.2235], ["Ga", 0.0, 0.0, 0.2235], ["Ga", 0.1667, 0.3333, 0.2235], ["Ga", 0.3333, 0.6667, 0.2235], ["Ga", 0.3333, 0.1667, 0.2235], ["Ga", 0.5, 0.5, 0.2235], ["Ga", 0.6667, 0.8333, 0.2235], ["Ga", 0.5, 0.0, 0.2235], ["Ga", 0.6667, 0.3333, 0.2235], ["Ga", 0.8333, 0.6667, 0.2235], ["Ga", 0.8333, 0.1667, 0.2235], ["N", 0.1667, 0.6667, 0.2373], ["N", 0.3333, 1.0, 0.2373], ["N", 0.1667, 0.1667, 0.2373], ["N", 0.3333, 0.5, 0.2373], ["N", 0.5, 0.8333, 0.2373], ["N", 0.5, 0.3333, 0.2373], ["N", 0.6667, 0.6667, 0.2373], ["N", 0.8333, 1.0, 0.2373], ["N", 0.6667, 0.1667, 0.2373], ["N", 0.8333, 0.5, 0.2373], ["N", 0.0, 0.8333, 0.2373], ["N", 1.0, 0.3333, 0.2373], ["H", 0.3333, 1.0, 0.2592], ["H", 0.1667, 0.1667, 0.2592], ["H", 0.3333, 0.5, 0.2592], ["H", 0.5, 0.8333, 0.2592], ["H", 0.6667, 0.6667, 0.2592], ["H", 0.6667, 0.1667, 0.2592], ["H", 0.8333, 0.5, 0.2592], ["H", 0.0, 0.8333, 0.2592], ["H", 1.0, 0.3333, 0.2592], ["Zr", 0.4944, 0.4092, 0.9416], ["Zr", 0.7218, 0.4211, 0.7857], ["O", 0.6334, 0.1796, 0.6973], ["O", 0.8401, 0.5336, 0.6955], ["Zr", 0.1459, 0.1346, 0.9347], ["O", 0.9246, 0.1287, 0.7584], ["O", 0.8773, 0.2419, 0.6936], ["O", 0.4247, 0.9855, 0.7509], ["Zr", 0.039, 0.3552, 0.9342], ["Zr", 0.3083, 0.357, 0.6767], ["Zr", 0.9903, 0.7133, 0.8007], ["O", 0.1717, 0.2954, 0.8087], ["Zr", 0.3722, 0.87, 0.7136], ["Sr", 0.5738, 0.8758, 0.8529], ["Zr", 0.0274, 0.2046, 0.7204], ["O", 0.5284, 0.0965, 0.9131], ["N", 0.1384, 0.3774, 0.6912], ["O", 0.4014, 0.3629, 0.903], ["Zr", 0.6667, 0.508, 0.6687], ["O", 0.4195, 0.7259, 0.8903], ["O", 0.4997, 0.3519, 0.692], ["O", 0.1768, 0.8976, 0.7855], ["O", 0.3014, 0.4811, 0.853], ["O", 0.9157, 0.847, 0.8988], ["Sr", 0.0535, 0.045, 0.7941], ["O", 0.6348, 0.3634, 0.9596], ["O", 0.6175, 0.6144, 0.9143], ["O", 0.2361, 0.1523, 0.8531], ["O", 0.1812, 0.33, 0.6399], ["N", 0.9881, 0.3405, 0.854], ["O", 0.0057, 0.4834, 0.9594], ["O", 0.1957, 0.3734, 0.7484], ["Zr", 0.5043, 0.7055, 0.6719], ["O", 0.0178, 0.9962, 0.643], ["N", 0.7334, 0.9617, 0.9054], ["N", 0.659, 0.3586, 0.6433], ["O", 0.6831, 0.8541, 0.6448], ["N", 0.2048, 0.0037, 0.9093], ["O", 0.1962, 0.5034, 0.9138], ["Zr", 0.2155, 0.5313, 0.7231], ["Zr", 0.6811, 0.0637, 0.9348], ["Sr", 0.4281, 0.2103, 0.7373], ["Sr", 0.6667, 0.0636, 0.7706], ["N", 0.5429, 0.8737, 0.6975], ["N", 0.1874, 0.1686, 0.7015], ["O", 0.8389, 0.1771, 0.9622], ["Zr", 0.453, 0.5677, 0.8839], ["N", 0.3413, 0.1923, 0.9578], ["O", 0.5806, 0.6468, 0.8509], ["Zr", 0.8644, 0.1321, 0.8801], ["Zr", 0.363, 0.0303, 0.9403], ["O", 0.326, 0.1726, 0.6454], ["O", 0.7036, 0.1256, 0.857], ["Zr", 0.7718, 0.813, 0.9318], ["O", 0.1601, 0.8389, 0.6451], ["O", 0.6818, 0.2886, 0.7494], ["O", 0.9623, 0.0584, 0.8513], ["Zr", 0.8039, 0.3364, 0.8447], ["Zr", 0.5101, 0.1802, 0.6646], ["Sr", 0.4128, 0.501, 0.8039], ["Zr", 0.0766, 0.9724, 0.8699], ["O", 0.7008, 0.3883, 0.8746], ["N", 0.2118, 0.8331, 0.9569], ["O", 0.1529, 0.6506, 0.803], ["O", 0.6897, 0.6943, 0.6901], ["N", 0.1871, 0.6909, 0.6992], ["O", 0.8369, 0.6781, 0.6442], ["Zr", 0.0433, 0.6789, 0.6725], ["O", 0.3637, 0.6772, 0.6433], ["N", 0.9868, 0.9783, 0.955], ["O", 0.5058, 0.9862, 0.9627], ["O", 0.8666, 0.0053, 0.6957], ["O", 0.8534, 0.1597, 0.6413], ["Zr", 0.3123, 0.8233, 0.7831], ["O", 0.483, 0.8856, 0.8061], ["O", 0.3932, 0.5463, 0.7001], ["O", 0.0641, 0.2016, 0.9025], ["Sr", 0.458, 0.2032, 0.8755], ["N", 0.5529, 0.0427, 0.6452], ["Zr", 0.8477, 0.8594, 0.6679], ["O", 0.5324, 0.3969, 0.7832], ["Sr", 0.8128, 0.4568, 0.9238], ["O", 0.4986, 0.5147, 0.6465], ["O", 0.6529, 0.8549, 0.9599], ["O", 0.889, 0.8091, 0.7855], ["Sr", 0.3638, 0.7036, 0.9419], ["O", 0.1504, 0.3027, 0.9608], ["Sr", 0.1572, 0.603, 0.8687], ["Zr", 0.1742, 0.0193, 0.6736], ["O", 0.3416, 0.0224, 0.6936], ["O", 0.0119, 0.6539, 0.901], ["Sr", 0.0292, 0.3822, 0.7863], ["O", 0.0048, 0.837, 0.6915], ["N", 0.8423, 0.5266, 0.8222], ["O", 0.4552, 0.5298, 0.9651], ["O", 0.8778, 0.5767, 0.7634], ["Sr", 0.8413, 0.7392, 0.7356], ["Zr", 0.6971, 0.0523, 0.675], ["Zr", 0.0412, 0.7954, 0.9306], ["O", 0.0335, 0.8241, 0.8419], ["Sr", 0.7936, 0.6399, 0.8642], ["O", 0.7518, 0.2631, 0.8029], ["Zr", 0.0153, 0.339, 0.6572], ["Zr", 0.1472, 0.2841, 0.8499], ["N", 0.8489, 0.6874, 0.9535], ["Zr", 0.8147, 0.3629, 0.717], ["O", 0.9965, 0.4228, 0.7356], ["O", 0.3275, 0.7106, 0.7493], ["O", 0.8458, 0.2567, 0.9118], ["O", 0.0106, 0.5122, 0.6438]]}, "structure_after_r2scan": {"lattice_angstrom": [[9.567, 5.524, 0.0], [-9.567, 5.524, 0.0], [0.0, 0.0, 46.476]], "sites_fractional": [["Ga", 0.003, 0.5066, 0.6022], ["Ga", 0.17, 0.8369, 0.6049], ["Ga", 0.0037, 0.0016, 0.603], ["Ga", 0.1739, 0.3358, 0.6006], ["Ga", 0.3381, 0.6709, 0.6047], ["Ga", 0.3338, 0.1696, 0.6039], ["Ga", 0.5001, 0.502, 0.6053], ["Ga", 0.6678, 0.8371, 0.6033], ["Ga", 0.5085, 0.0057, 0.6057], ["Ga", 0.6689, 0.3362, 0.6035], ["Ga", 0.8358, 0.669, 0.6034], ["Ga", 0.8331, 0.1656, 0.6019], ["N", 0.1717, 0.6716, 0.5904], ["N", 0.3375, 0.0034, 0.5913], ["N", 0.1683, 0.1663, 0.589], ["N", 0.3381, 0.5049, 0.5895], ["N", 0.5033, 0.8381, 0.59], ["N", 0.4985, 0.3362, 0.59], ["N", 0.6672, 0.6684, 0.5908], ["N", 0.8364, 0.9999, 0.5894], ["N", 0.6714, 0.1719, 0.5888], ["N", 0.8364, 0.5041, 0.5894], ["N", 0.003, 0.8344, 0.5897], ["N", 0.0037, 0.3374, 0.5902], ["Ga", 0.1681, 0.6681, 0.5482], ["Ga", 0.3343, 0.0004, 0.5488], ["Ga", 0.1671, 0.1659, 0.5473], ["Ga", 0.3353, 0.5017, 0.5478], ["Ga", 0.5004, 0.8345, 0.5482], ["Ga", 0.4994, 0.3339, 0.5482], ["Ga", 0.6663, 0.6665, 0.5484], ["Ga", 0.8336, 0.9995, 0.5476], ["Ga", 0.6665, 0.1671, 0.5477], ["Ga", 0.8332, 0.5003, 0.5477], ["Ga", 0.0005, 0.8331, 0.548], ["Ga", 0.0001, 0.3339, 0.5477], ["N", 0.0, 0.5, 0.534], ["N", 0.1667, 0.8333, 0.534], ["N", 0.0, 0.0, 0.534], ["N", 0.1667, 0.3333, 0.534], ["N", 0.3333, 0.6667, 0.534], ["N", 0.3333, 0.1667, 0.534], ["N", 0.5, 0.5, 0.534], ["N", 0.6667, 0.8333, 0.534], ["N", 0.5, 0.0, 0.534], ["N", 0.6667, 0.3333, 0.534], ["N", 0.8333, 0.6667, 0.534], ["N", 0.8333, 0.1667, 0.534], ["Ga", 0.0, 0.5, 0.4919], ["Ga", 0.1667, 0.8333, 0.4919], ["Ga", 0.0, 0.0, 0.4919], ["Ga", 0.1667, 0.3333, 0.4919], ["Ga", 0.3333, 0.6667, 0.4919], ["Ga", 0.3333, 0.1667, 0.4919], ["Ga", 0.5, 0.5, 0.4919], ["Ga", 0.6667, 0.8333, 0.4919], ["Ga", 0.5, 0.0, 0.4919], ["Ga", 0.6667, 0.3333, 0.4919], ["Ga", 0.8333, 0.6667, 0.4919], ["Ga", 0.8333, 0.1667, 0.4919], ["N", 0.1667, 0.6667, 0.4782], ["N", 0.3333, 1.0, 0.4782], ["N", 0.1667, 0.1667, 0.4782], ["N", 0.3333, 0.5, 0.4782], ["N", 0.5, 0.8333, 0.4782], ["N", 0.5, 0.3333, 0.4782], ["N", 0.6667, 0.6667, 0.4782], ["N", 0.8333, 1.0, 0.4782], ["N", 0.6667, 0.1667, 0.4782], ["N", 0.8333, 0.5, 0.4782], ["N", 0.0, 0.8333, 0.4782], ["N", 1.0, 0.3333, 0.4782], ["Ga", 0.1667, 0.6667, 0.4361], ["Ga", 0.3333, 1.0, 0.4361], ["Ga", 0.1667, 0.1667, 0.4361], ["Ga", 0.3333, 0.5, 0.4361], ["Ga", 0.5, 0.8333, 0.4361], ["Ga", 0.5, 0.3333, 0.4361], ["Ga", 0.6667, 0.6667, 0.4361], ["Ga", 0.8333, 1.0, 0.4361], ["Ga", 0.6667, 0.1667, 0.4361], ["Ga", 0.8333, 0.5, 0.4361], ["Ga", 0.0, 0.8333, 0.4361], ["Ga", 1.0, 0.3333, 0.4361], ["N", 0.0, 0.5, 0.4223], ["N", 0.1667, 0.8333, 0.4223], ["N", 0.0, 0.0, 0.4223], ["N", 0.1667, 0.3333, 0.4223], ["N", 0.3333, 0.6667, 0.4223], ["N", 0.3333, 0.1667, 0.4223], ["N", 0.5, 0.5, 0.4223], ["N", 0.6667, 0.8333, 0.4223], ["N", 0.5, 0.0, 0.4223], ["N", 0.6667, 0.3333, 0.4223], ["N", 0.8333, 0.6667, 0.4223], ["N", 0.8333, 0.1667, 0.4223], ["Ga", 0.0, 0.5, 0.3802], ["Ga", 0.1667, 0.8333, 0.3802], ["Ga", 0.0, 0.0, 0.3802], ["Ga", 0.1667, 0.3333, 0.3802], ["Ga", 0.3333, 0.6667, 0.3802], ["Ga", 0.3333, 0.1667, 0.3802], ["Ga", 0.5, 0.5, 0.3802], ["Ga", 0.6667, 0.8333, 0.3802], ["Ga", 0.5, 0.0, 0.3802], ["Ga", 0.6667, 0.3333, 0.3802], ["Ga", 0.8333, 0.6667, 0.3802], ["Ga", 0.8333, 0.1667, 0.3802], ["N", 0.1667, 0.6667, 0.3664], ["N", 0.3333, 1.0, 0.3664], ["N", 0.1667, 0.1667, 0.3664], ["N", 0.3333, 0.5, 0.3664], ["N", 0.5, 0.8333, 0.3664], ["N", 0.5, 0.3333, 0.3664], ["N", 0.6667, 0.6667, 0.3664], ["N", 0.8333, 1.0, 0.3664], ["N", 0.6667, 0.1667, 0.3664], ["N", 0.8333, 0.5, 0.3664], ["N", 0.0, 0.8333, 0.3664], ["N", 1.0, 0.3333, 0.3664], ["H", 0.3333, 1.0, 0.3445], ["H", 0.1667, 0.1667, 0.3445], ["H", 0.3333, 0.5, 0.3445], ["H", 0.5, 0.8333, 0.3445], ["H", 0.6667, 0.6667, 0.3445], ["H", 0.6667, 0.1667, 0.3445], ["H", 0.8333, 0.5, 0.3445], ["H", 0.0, 0.8333, 0.3445], ["H", 1.0, 0.3333, 0.3445], ["Ga", 0.9946, 0.4924, 0.9989], ["Ga", 0.1702, 0.8311, 0.997], ["Ga", 0.9942, 0.9897, 0.9963], ["Ga", 0.1602, 0.3225, 0.0009], ["Ga", 0.3274, 0.6625, 0.011], ["Ga", 0.3312, 0.1678, 0.9989], ["Ga", 0.4956, 0.5052, 0.0027], ["Ga", 0.6662, 0.8336, 0.9995], ["Ga", 0.5002, 0.9986, 0.0024], ["Ga", 0.6611, 0.3357, 0.9987], ["Ga", 0.8371, 0.6663, 0.9944], ["Ga", 0.8326, 0.1646, 0.0013], ["N", 0.1595, 0.6616, 0.0141], ["N", 0.3331, 0.0005, 0.0135], ["N", 0.1613, 0.1578, 0.0136], ["N", 0.3236, 0.4929, 0.0159], ["N", 0.4984, 0.8295, 0.0151], ["N", 0.496, 0.3357, 0.014], ["N", 0.6695, 0.6682, 0.0127], ["N", 0.8324, 0.9967, 0.0138], ["N", 0.6654, 0.1699, 0.0137], ["N", 0.8312, 0.4989, 0.0122], ["N", 0.002, 0.8288, 0.0123], ["N", 0.9994, 0.3311, 0.0146], ["Ga", 0.1618, 0.6665, 0.0566], ["Ga", 0.3321, 0.0001, 0.0554], ["Ga", 0.1653, 0.1639, 0.0553], ["Ga", 0.3319, 0.4961, 0.0578], ["Ga", 0.5031, 0.8355, 0.0574], ["Ga", 0.4994, 0.3325, 0.0557], ["Ga", 0.6694, 0.6678, 0.055], ["Ga", 0.8348, 0.9998, 0.0554], ["Ga", 0.6674, 0.1686, 0.0557], ["Ga", 0.8326, 0.5008, 0.0545], ["Ga", 0.9997, 0.8328, 0.0542], ["Ga", 0.0002, 0.3335, 0.056], ["N", 0.0, 0.5, 0.0697], ["N", 0.1667, 0.8333, 0.0697], ["N", 0.0, 0.0, 0.0697], ["N", 0.1667, 0.3333, 0.0697], ["N", 0.3333, 0.6667, 0.0697], ["N", 0.3333, 0.1667, 0.0697], ["N", 0.5, 0.5, 0.0697], ["N", 0.6667, 0.8333, 0.0697], ["N", 0.5, 0.0, 0.0697], ["N", 0.6667, 0.3333, 0.0697], ["N", 0.8333, 0.6667, 0.0697], ["N", 0.8333, 0.1667, 0.0697], ["Ga", 0.0, 0.5, 0.1118], ["Ga", 0.1667, 0.8333, 0.1118], ["Ga", 0.0, 0.0, 0.1118], ["Ga", 0.1667, 0.3333, 0.1118], ["Ga", 0.3333, 0.6667, 0.1118], ["Ga", 0.3333, 0.1667, 0.1118], ["Ga", 0.5, 0.5, 0.1118], ["Ga", 0.6667, 0.8333, 0.1118], ["Ga", 0.5, 0.0, 0.1118], ["Ga", 0.6667, 0.3333, 0.1118], ["Ga", 0.8333, 0.6667, 0.1118], ["Ga", 0.8333, 0.1667, 0.1118], ["N", 0.1667, 0.6667, 0.1255], ["N", 0.3333, 1.0, 0.1255], ["N", 0.1667, 0.1667, 0.1255], ["N", 0.3333, 0.5, 0.1255], ["N", 0.5, 0.8333, 0.1255], ["N", 0.5, 0.3333, 0.1255], ["N", 0.6667, 0.6667, 0.1255], ["N", 0.8333, 1.0, 0.1255], ["N", 0.6667, 0.1667, 0.1255], ["N", 0.8333, 0.5, 0.1255], ["N", 0.0, 0.8333, 0.1255], ["N", 1.0, 0.3333, 0.1255], ["Ga", 0.1667, 0.6667, 0.1676], ["Ga", 0.3333, 1.0, 0.1676], ["Ga", 0.1667, 0.1667, 0.1676], ["Ga", 0.3333, 0.5, 0.1676], ["Ga", 0.5, 0.8333, 0.1676], ["Ga", 0.5, 0.3333, 0.1676], ["Ga", 0.6667, 0.6667, 0.1676], ["Ga", 0.8333, 1.0, 0.1676], ["Ga", 0.6667, 0.1667, 0.1676], ["Ga", 0.8333, 0.5, 0.1676], ["Ga", 0.0, 0.8333, 0.1676], ["Ga", 1.0, 0.3333, 0.1676], ["N", 0.0, 0.5, 0.1814], ["N", 0.1667, 0.8333, 0.1814], ["N", 0.0, 0.0, 0.1814], ["N", 0.1667, 0.3333, 0.1814], ["N", 0.3333, 0.6667, 0.1814], ["N", 0.3333, 0.1667, 0.1814], ["N", 0.5, 0.5, 0.1814], ["N", 0.6667, 0.8333, 0.1814], ["N", 0.5, 0.0, 0.1814], ["N", 0.6667, 0.3333, 0.1814], ["N", 0.8333, 0.6667, 0.1814], ["N", 0.8333, 0.1667, 0.1814], ["Ga", 0.0, 0.5, 0.2235], ["Ga", 0.1667, 0.8333, 0.2235], ["Ga", 0.0, 0.0, 0.2235], ["Ga", 0.1667, 0.3333, 0.2235], ["Ga", 0.3333, 0.6667, 0.2235], ["Ga", 0.3333, 0.1667, 0.2235], ["Ga", 0.5, 0.5, 0.2235], ["Ga", 0.6667, 0.8333, 0.2235], ["Ga", 0.5, 0.0, 0.2235], ["Ga", 0.6667, 0.3333, 0.2235], ["Ga", 0.8333, 0.6667, 0.2235], ["Ga", 0.8333, 0.1667, 0.2235], ["N", 0.1667, 0.6667, 0.2373], ["N", 0.3333, 1.0, 0.2373], ["N", 0.1667, 0.1667, 0.2373], ["N", 0.3333, 0.5, 0.2373], ["N", 0.5, 0.8333, 0.2373], ["N", 0.5, 0.3333, 0.2373], ["N", 0.6667, 0.6667, 0.2373], ["N", 0.8333, 1.0, 0.2373], ["N", 0.6667, 0.1667, 0.2373], ["N", 0.8333, 0.5, 0.2373], ["N", 0.0, 0.8333, 0.2373], ["N", 1.0, 0.3333, 0.2373], ["H", 0.3333, 1.0, 0.2592], ["H", 0.1667, 0.1667, 0.2592], ["H", 0.3333, 0.5, 0.2592], ["H", 0.5, 0.8333, 0.2592], ["H", 0.6667, 0.6667, 0.2592], ["H", 0.6667, 0.1667, 0.2592], ["H", 0.8333, 0.5, 0.2592], ["H", 0.0, 0.8333, 0.2592], ["H", 1.0, 0.3333, 0.2592], ["Zr", 0.4933, 0.3991, 0.941], ["Zr", 0.7194, 0.396, 0.7844], ["O", 0.6317, 0.1809, 0.6962], ["O", 0.8407, 0.5252, 0.6938], ["Zr", 0.1423, 0.1218, 0.9351], ["O", 0.9422, 0.1152, 0.7574], ["O", 0.8737, 0.2395, 0.6934], ["O", 0.4224, 0.9807, 0.7506], ["Zr", 0.0331, 0.3411, 0.9349], ["Zr", 0.3062, 0.3512, 0.6769], ["Zr", 0.0068, 0.7032, 0.8039], ["O", 0.167, 0.2651, 0.8087], ["Zr", 0.3689, 0.8626, 0.7133], ["Sr", 0.5771, 0.8609, 0.8512], ["Zr", 0.0079, 0.1781, 0.7172], ["O", 0.5236, 0.076, 0.9124], ["N", 0.1381, 0.3661, 0.6928], ["O", 0.4112, 0.3511, 0.9016], ["Zr", 0.6649, 0.5015, 0.6686], ["O", 0.4176, 0.7052, 0.888], ["O", 0.4975, 0.3486, 0.6918], ["O", 0.1909, 0.8956, 0.7902], ["O", 0.3046, 0.4608, 0.8521], ["O", 0.9147, 0.8308, 0.8993], ["Sr", 0.058, 0.0251, 0.7914], ["O", 0.6331, 0.3544, 0.9594], ["O", 0.6158, 0.6038, 0.9154], ["O", 0.2358, 0.1316, 0.8539], ["O", 0.179, 0.3303, 0.6403], ["N", 0.9905, 0.323, 0.8533], ["O", 0.9985, 0.4705, 0.9597], ["O", 0.25, 0.4363, 0.7584], ["Zr", 0.5019, 0.7007, 0.6718], ["O", 0.0135, 0.9911, 0.6428], ["N", 0.7312, 0.9474, 0.9057], ["N", 0.6535, 0.3547, 0.6425], ["O", 0.6809, 0.849, 0.6442], ["N", 0.2022, 0.9904, 0.9097], ["O", 0.1888, 0.492, 0.915], ["Zr", 0.219, 0.525, 0.7248], ["Zr", 0.6796, 0.0522, 0.9347], ["Sr", 0.4309, 0.2004, 0.7366], ["Sr", 0.6668, 0.046, 0.7686], ["N", 0.5426, 0.8717, 0.6967], ["N", 0.1822, 0.1582, 0.7018], ["O", 0.8369, 0.1684, 0.9624], ["Zr", 0.4616, 0.5531, 0.8818], ["N", 0.3392, 0.1819, 0.9575], ["O", 0.5936, 0.6392, 0.8509], ["Zr", 0.8649, 0.1168, 0.88], ["Zr", 0.3603, 0.0186, 0.9399], ["O", 0.3212, 0.1685, 0.6452], ["O", 0.7055, 0.1104, 0.857], ["Zr", 0.7718, 0.8033, 0.9317], ["O", 0.1586, 0.8337, 0.6447], ["O", 0.6767, 0.256, 0.7495], ["O", 0.9604, 0.0377, 0.8523], ["Zr", 0.8061, 0.3186, 0.8437], ["Zr", 0.5068, 0.1763, 0.6644], ["Sr", 0.3997, 0.4744, 0.7983], ["Zr", 0.0765, 0.9552, 0.8705], ["O", 0.7048, 0.3737, 0.8736], ["N", 0.211, 0.8241, 0.9574], ["O", 0.1574, 0.639, 0.8007], ["O", 0.6887, 0.6894, 0.6899], ["N", 0.1807, 0.6815, 0.6998], ["O", 0.8329, 0.6738, 0.6436], ["Zr", 0.0419, 0.6721, 0.6722], ["O", 0.3619, 0.6764, 0.6432], ["N", 0.9822, 0.9676, 0.9554], ["O", 0.508, 0.9844, 0.9632], ["O", 0.8594, 0.0011, 0.6945], ["O", 0.8555, 0.162, 0.6412], ["Zr", 0.3207, 0.8199, 0.7824], ["O", 0.492, 0.8752, 0.8045], ["O", 0.3918, 0.5423, 0.6998], ["O", 0.065, 0.1909, 0.9028], ["Sr", 0.4615, 0.1852, 0.874], ["N", 0.5509, 0.0409, 0.6446], ["Zr", 0.8436, 0.8512, 0.6671], ["O", 0.5303, 0.3708, 0.7818], ["Sr", 0.8095, 0.4421, 0.9231], ["O", 0.4967, 0.512, 0.6462], ["O", 0.6518, 0.8458, 0.9599], ["O", 0.903, 0.7792, 0.7825], ["Sr", 0.3717, 0.6926, 0.9395], ["O", 0.147, 0.2905, 0.9612], ["Sr", 0.1598, 0.5831, 0.8691], ["Zr", 0.1715, 0.0123, 0.6734], ["O", 0.338, 0.0165, 0.6933], ["O", 0.0114, 0.639, 0.9011], ["Sr", 0.0376, 0.3679, 0.7873], ["O", 0.0008, 0.8307, 0.6907], ["N", 0.8486, 0.5091, 0.8198], ["O", 0.4508, 0.5182, 0.9645], ["O", 0.8544, 0.5207, 0.7538], ["Sr", 0.8463, 0.7141, 0.7332], ["Zr", 0.6944, 0.0525, 0.6748], ["Zr", 0.0388, 0.7788, 0.9309], ["O", 0.0356, 0.8003, 0.8434], ["Sr", 0.7982, 0.622, 0.8636], ["O", 0.7502, 0.2407, 0.8026], ["Zr", 0.0156, 0.3391, 0.6586], ["Zr", 0.1488, 0.2639, 0.8498], ["N", 0.8496, 0.6752, 0.9537], ["Zr", 0.8235, 0.3676, 0.7209], ["O", 0.0014, 0.3892, 0.737], ["O", 0.3341, 0.7175, 0.747], ["O", 0.8428, 0.2409, 0.9116], ["O", 0.0115, 0.5098, 0.6432]]}, "definitions": "The barrier for holes is the channel's valence edge less the insulator's, and that for electrons is the insulator's conduction edge less the channel's. By our own rule, the glass's valence edge passes over one filled level for every 20 anions, which in oxides usually puts it 0.2 to 0.7 eV under the highest, and with nitrogen can put it further. Its conduction edge passes over up to as many empty levels that are spread over fewer than ten atoms.", "notes_on_the_results": {"known_limit": "Against 12 measured cases on GaN and SiC, ten of this method's conduction edges were within about 0.8 eV, as often high as low. MgO's was about 3 eV too low, and that of an oxide of Al and Ti 1.5 eV too high. So a change in the barrier for electrons between insulators was no better than predicting none. "}, "run_times": ["r²SCAN and HSE06 on the channel's crystal (4 atoms): 11 s on 16 vCPUs (Intel Xeon).", "melt, quench and vibrations of the glass with PET-MAD, 6 runs (102 atoms): 1,899 to 3,246 s each on 4 vCPUs (AMD EPYC).", "r²SCAN relaxation of the glass in the DFT code, 6 runs (102 atoms): 180 to 456 s each on 16 vCPUs (AMD EPYC, Intel Xeon).", "levels of the glass in the DFT code, once with HSE06 and twice with dielectric-dependent PBE0, 6 runs (102 atoms): 220 to 467 s each on 16 vCPUs (AMD EPYC, Intel Xeon).", "melt and quench of the insulator on the channel with PET-MAD, 10 runs (278 atoms): 698 to 2,138 s each on 16 vCPUs (AMD EPYC, Intel Xeon).", "r²SCAN relaxation of the stack in the DFT code, 10 runs (368 atoms): 412 to 1,129 s each on 16 vCPUs (AMD EPYC, Intel Xeon)."]}